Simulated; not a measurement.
{"formula": "Nb4FeSi", "space_group": "P4/mcc", "property": "orbital make-up of the electronic states", "method": {"name": "r²SCAN, with Löwdin's projections of the states", "program": "our DFT code", "known_error": "In our tests on 61 crystals, our DFT code and VASP agreed within 0.05 eV on a centre and 1 point on a share nine times in ten, but another choice of orbitals often changes a share by 10 to 60% of itself, and typically moves a centre by 0.1 eV, or by 0.3 for an early metal's d and 0.7 for a metal's p."}, "notes": ["Our DFT code projects the states on free atoms' orbitals, made orthogonal by Löwdin's method, and our own script averages over energy, so counts and shares are approximate.", "A shell's centre is the mean energy of the middle 80% of its filled states, over all its element's atoms, and its marks are the means around their 10% and 90% points. Its count includes its share of the bonds, so a formally empty shell has one too.", "Energies are from the Fermi level, and states are counted down to −12 eV, or −17 for Nb 4d and Si 3p. A shell may have gaps between its marks, so its centre is a mean and needn't be a level. Weight in a distant band can pull a mark far out, and the centre too.", "Densities of states are of both spins, and are converged to about 5%, except beside narrow peaks and in dips. Those at the Fermi level are averaged over about 0.1 eV, so beside a steep edge they take in its tail.", "The rest of the states lies in shells that aren't named, such as most elements' outer s, or in no orbital, as between the atoms. Most metals' empty p shells aren't projected on, so their neighbours' counts and shares take in part of that weight.", "The remaining notes are on the crystal's structure and ground state.", "A real form can lie above another if it is made at high pressure or temperature. DFT can also misrank two forms, as r²SCAN puts rutile above anatase, and hcp Co above bcc.", "r²SCAN puts the magnetic metals Cr, Fe and Co too low in energy beside many of their compounds, so one that has been made can seem unstable, most of all where that element is among its competing phases.", "r²SCAN can give a metal moments that are too large, or that the real one lacks, and can choose the wrong order."], "structure": {"cell": {"a": 6.244, "c": 4.981}, "sites": [["Nb", "8m", 0.1557, 0.3354, 0], ["Fe", "2a", 0, 0, 0.25], ["Si", "2c", 0.5, 0.5, 0.25]], "relaxed_in": "r²SCAN", "starting_structure": "a calculated one from the Materials Project"}, "values": {"filled_shells": {"Nb 4d": {"electrons_per_atom": 4.3, "centre_eV": -2.04, "lower_mark_eV": -4.3, "upper_mark_eV": -0.4}, "Fe 3d": {"electrons_per_atom": 6.7, "centre_eV": -2.48, "lower_mark_eV": -3.9, "upper_mark_eV": -0.8}, "Si 3p": {"electrons_per_atom": 2.9, "centre_eV": -3.77, "lower_mark_eV": -7.3, "upper_mark_eV": -1.3}}, "states_at_the_fermi_level_per_eV_per_atom": 0.91, "mean_states_per_eV_per_atom_in_ranges_from_the_fermi_level": {"−1.5 to 0 eV": 1.01, "−0.3 to 0 eV": 0.94, "0 to 0.3 eV": 0.76, "0 to 1.5 eV": 0.78}, "shares_at_the_fermi_level_percent": {"Nb 4d": 72, "Fe 3d": 15, "Si 3p": 2, "the rest": 11}, "states_at_the_fermi_level_per_eV_per_atom_of_its_element": {"Nb 4d": 0.98, "Fe 3d": 0.83, "Si 3p": 0.099}}, "ground_state": {"method": "r²SCAN", "program": "our DFT code", "energy_above_hull_meV_per_atom": 79, "magnetic_order": "antiferromagnetic"}, "notes_on_the_results": {"notes": ["Within 1.5 eV of the Fermi level the density of states, per eV and atom and averaged over about 0.1 eV, is highest (1.20) at −1.20 eV. Within 1.5 eV of the Fermi level it is lowest (0.63) at +1.30 eV.", "The remaining notes are on the crystal's structure and ground state.", "Another structure of this formula, one from Alexandria in space group I422, lies 61 meV per atom below the crystal."]}, "run_times": {"this_property": ["Our DFT code, r²SCAN single point with density of states (24 atoms, 112 k-points, 832-point k-mesh for the density of states, spin-polarised): 67 s on 16 vCPUs (AMD EPYC)."]}}